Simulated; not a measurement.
{"formula": "La5Zn2Ga", "space_group": "I4/mcm", "property": "orbital make-up of the electronic states", "method": {"name": "r²SCAN, with Löwdin's projections of the states", "program": "our DFT code", "known_error": "In our tests on 61 crystals, our DFT code and VASP agreed within 0.05 eV on a centre and 1 point on a share nine times in ten, but another choice of orbitals often changes a share by 10 to 60% of itself, and typically moves a centre by 0.1 eV, or by 0.3 for an early metal's d and 0.7 for a metal's p."}, "notes": ["Our DFT code projects the states on free atoms' orbitals, made orthogonal by Löwdin's method, and our own script averages over energy, so counts and shares are approximate.", "A shell's centre is the mean energy of the middle 80% of its filled states, over all its element's atoms, and its marks are the means around their 10% and 90% points. Its count includes its share of the bonds, so a formally empty shell has one too.", "In our tests against measurement (in arXiv:1505.05245 and arXiv:2007.11150), r²SCAN put the d states of Zn and Cd 1.6 to 3.2 eV too high.", "Energies are from the Fermi level, and states are counted down to −12 eV, or −17 for La 5d, Zn 3d, Ga 4s and Ga 4p. A shell may have gaps between its marks, so its centre is a mean and needn't be a level. Weight in a distant band can pull a mark far out, and the centre too.", "Densities of states are of both spins, and are converged to about 5%, except beside narrow peaks and in dips. Those at the Fermi level are averaged over about 0.1 eV, so beside a steep edge they take in its tail.", "The rest of the states lies in shells that aren't named, such as most elements' outer s, or in no orbital, as between the atoms. Most metals' empty p shells aren't projected on, so their neighbours' counts and shares take in part of that weight.", "The d shell of La is wide enough to take in part of the neighbours' states, so its weight in the filled states and at the Fermi level can be too high.", "The f shell of La is empty in the free atom, so its count is mixed in from other states, and its weight in the filled states and at the Fermi level depends much on the projection."], "caution": "The crystal's structure or ground state is in some doubt; see the notes after the results.", "structure": {"cell": {"a": 7.846, "c": 15.455}, "sites": [["La", "4c", 0, 0, 0], ["La", "16l", 0.1723, 0.6723, 0.153], ["Zn", "8h", 0.3852, 0.8852, 0], ["Ga", "4a", 0, 0, 0.25]], "relaxed_in": "r²SCAN", "starting_structure": "a calculated one from the Alexandria database"}, "values": {"filled_shells": {"La 5d": {"electrons_per_atom": 2.3, "centre_eV": -1.19, "lower_mark_eV": -4.1, "upper_mark_eV": -0.2}, "La 4f": {"electrons_per_atom": 0.1, "centre_eV": -0.73, "lower_mark_eV": -3.0, "upper_mark_eV": -0.1}, "Zn 3d": {"electrons_per_atom": 9.9, "centre_eV": -7.08, "lower_mark_eV": -7.3, "upper_mark_eV": -6.9}, "Ga 4s": {"electrons_per_atom": 1.2, "centre_eV": -5.75, "lower_mark_eV": -6.1, "upper_mark_eV": -4.8}, "Ga 4p": {"electrons_per_atom": 2.2, "centre_eV": -1.19, "lower_mark_eV": -2.1, "upper_mark_eV": -0.3}}, "states_at_the_fermi_level_per_eV_per_atom": 0.88, "mean_states_per_eV_per_atom_in_ranges_from_the_fermi_level": {"−1.5 to 0 eV": 0.99, "−0.3 to 0 eV": 0.92, "0 to 0.3 eV": 1.11, "0 to 1.5 eV": 1.28}, "shares_at_the_fermi_level_percent": {"La 5d": 69, "La 4f": 7, "Ga 4p": 6, "the rest": 16}, "states_at_the_fermi_level_per_eV_per_atom_of_its_element": {"La 5d": 0.98, "La 4f": 0.1, "Zn 3d": 0.013, "Ga 4s": 0.019, "Ga 4p": 0.44}}, "ground_state": {"method": "r²SCAN", "program": "our DFT code", "energy_above_hull_meV_per_atom": 31, "magnetic_order": "ferromagnetic", "kind_of_order_is_decided_in_this_method": false}, "notes_on_the_results": {"notes": ["Within 1.5 eV of the Fermi level the density of states, per eV and atom and averaged over about 0.1 eV, is highest (1.55) at the upper end of that range. Within 1.5 eV of the Fermi level it is lowest (0.67) at −1.20 eV.", "The remaining notes are on the crystal's structure and ground state.", "The magnetic order is undecided, since a rougher run with opposed spins, which are slight within the atomic spheres, ended near or below parallel spins and wasn't followed up. DFT often gives a metal weak moments that the real one lacks, so this one's may not be real."]}, "run_times": {"this_property": ["Our DFT code, r²SCAN single point with density of states, 2 runs (16 atoms, 5×5×5 k-mesh, 10×10×10 k-mesh for the density of states, spin-polarised): 2.2 to 4.2 min each on 16 vCPUs."]}}